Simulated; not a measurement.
{"formula": "Y2Ni4SbAs3", "space_group": "P-4m2", "property": "electric field gradients and quadrupole couplings", "method": {"name": "r²SCAN", "program": "our DFT code", "known_error": "In our tests on 74 crystals, 83 quadrupole couplings of various elements lay typically 10% from the measured ones, and within 25% four times in five, though small ones can be far off."}, "notes": ["The gradients are for atoms at rest. Vzz is the tensor's principal value of largest size. A coupling is the size of eQVzz/h, for the isotope's tabulated quadrupole moment Q (Stone, IAEA, INDC(NDS)-0833, 2021). A site's number counts its element's sites in the structure's order.", "Spin–orbit coupling is left out, which can move the gradients at and beside Sb. In our tests it moved some heavy elements' by next to nothing, and Bi's in Bi₂Se₃ by over half."], "caution": "Some of these results are doubtful; see the notes after them.", "structure": {"cell": {"a": 4.139, "c": 9.756}, "sites": [["Y", "2g", 0, 0.5, 0.2288], ["Ni", "1a", 0, 0, 0], ["Ni", "1b", 0.5, 0.5, 0], ["Ni", "2g", 0, 0.5, 0.638], ["Sb", "1c", 0.5, 0.5, 0.5], ["As", "1d", 0, 0, 0.5], ["As", "2g", 0, 0.5, 0.874]], "relaxed_in": "r²SCAN", "starting_structure": "a calculated one from the Alexandria database"}, "values": {"sites": {"Y": {"Vzz_1e21_V_per_m2": 1.84, "asymmetry": 0.42}, "Ni1": {"Vzz_1e21_V_per_m2": 0.34, "asymmetry": 0.0, "isotope": "61Ni", "quadrupole_coupling_size_MHz": 1.33, "highest_NQR_line_MHz": 0.663}, "Ni2": {"Vzz_1e21_V_per_m2": 0.51, "asymmetry": 0.0, "isotope": "61Ni", "quadrupole_coupling_size_MHz": 2.02, "highest_NQR_line_MHz": 1.01}, "Ni3": {"Vzz_1e21_V_per_m2": -1.61, "asymmetry": 0.02, "isotope": "61Ni", "quadrupole_coupling_size_MHz": 6.31, "highest_NQR_line_MHz": 3.15}, "Sb": {"Vzz_1e21_V_per_m2": -18.7, "asymmetry": 0.0, "isotope": "121Sb", "quadrupole_coupling_size_MHz": 245, "highest_NQR_line_MHz": 73.5}, "As1": {"Vzz_1e21_V_per_m2": -12.1, "asymmetry": 0.0, "Vzz_axis": "along c", "isotope": "75As", "quadrupole_coupling_size_MHz": 91.0, "highest_NQR_line_MHz": 45.5}, "As2": {"Vzz_1e21_V_per_m2": -1.65, "asymmetry": 0.11, "Vzz_axis": "along c (towards a neighbouring Ni)", "isotope": "75As", "quadrupole_coupling_size_MHz": 12.4, "highest_NQR_line_MHz": 6.23}}}, "ground_state": {"method": "r²SCAN", "program": "our DFT code", "energy_above_hull_meV_per_atom": 126, "magnetic_order": "none"}, "notes_on_the_results": {"notes": ["By Löwdin's projections, As1's p orbital along the axis of Vzz holds 1.39 electrons, and the two across it 1.14 each on average; As2's p orbital along the axis of Vzz holds 1.32 electrons, and the two across it 1.33 each on average. These counts move charge from anions to cations, so they compare only between sites with like neighbours, and to about 0.03 electron. In our tests such counts followed large changes of a gradient, but not always those of about 10%.", "The gradient at Ni1, Ni2 and Ni3 is less sure than the known error says. In our repeats of gradients over 0.3 × 10²¹ V/m² that passed our other checks, our DFT code's and VASP's sizes differed by over a quarter at 17 of 48 sites of Ni and 12 of 44 of Ir, against 4% of all others.", "At Y, Ni1, Ni2, Ni3 and Sb, a coarser mesh of k-points may change the gradient by up to a quarter, or by 0.04 × 10²¹ V/m² where it is small."]}, "run_times": {"this_property": ["Our DFT code, r²SCAN single point with electric field gradients (10 atoms, 2,352 k-points): 38 s on 16 vCPUs (AMD EPYC).", "Our DFT code, r²SCAN single point with electric field gradients (10 atoms, 1,152 k-points): 2.0 min on 4 vCPUs (Intel Xeon).", "Our DFT code, r²SCAN single point (10 atoms, 576 k-points): 56 s on 4 vCPUs (AMD EPYC).", "Together these used 22 vCPU-minutes."]}}